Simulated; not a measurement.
{"material": "amorphous Al₀.₈Ba₀.₂O₁.₄ on 4H-SiC", "family": "amorphous insulators on GaN and silicon carbide", "design": {"channel": "4H-SiC", "host": "Al", "guest": "Ba", "share": 0.2, "nitrogen": 0}, "what": "one cell of amorphous Al₀.₈Ba₀.₂O₁.₄", "formula": "Al40Ba10O70", "method": "Quenched from the melt with the learned potential PET-MAD, which also gave the vibrations, and relaxed with its cell in r²SCAN (our DFT code). The gap with vibrations is from one snapshot, so its difference from the gap at rest is noisy. A gap is at Γ. It passes over one filled level for every 20 anions, and up to as many empty ones that are spread over fewer than ten atoms. Our DFT code is version 0.2.0, and VASP is version 6.6.1, in our patched build r10. PET-MAD gives forces in two ways, as the gradient of its energy and by a quicker direct prediction, which needn't agree with it. This cell was quenched with the gradient, and the glasses in the method's own check against measurements with the direct forces. The optical permittivity is from r²SCAN in VASP.", "check_against_measurements": {"summary": "Barriers for holes were compared with 18 photoemission values from three groups, mostly of simple oxides on GaN. A change of insulator within one group's values was 0.63 eV off, against 1.03 eV for predicting no change, but among the metal oxides alone it was hardly better than predicting no change. Barriers for electrons failed the same check (1.6 eV off, no better than no change), and oxynitrides, the interface's own dipole and the other properties are unchecked.", "properties": {"barrier for holes": {"bar": "missed, with an error in a change of 0.63 eV, where 0.5 was allowed and predicting no change gives 1.03", "least_change_taken_as_resolved": "0.65 eV"}}, "failed": {"barrier for electrons": "an error in a change of 1.63 eV, against a bar of 0.50 and 1.60 for predicting no change"}}, "known_limit": "Against 12 measured cases on GaN and SiC, ten of this method's conduction edges were within about 0.8 eV, as often high as low. MgO's was about 3 eV too low, and that of an oxide of Al and Ti 1.5 eV too high. So a change in the barrier for electrons between insulators was no better than predicting none.", "caveats": ["By our own rule, a cell is partly crystallised if its cations' strongest Bragg peak is over half a perfect crystal's. Glassy ones have 0.15 to 0.4 of it, and some lie between.", "The hybrid's gaps of these glasses can miss those of real films by about 2 eV either way. Silica's is 9.9 eV against a measured 8.9 (Afanas'ev and Stesmans, 2000), and MgO's barriers on GaN are 2.3 eV for holes and 0.1 for electrons, against a measured 1.2 and 2.8 (Supardan and colleagues, 2019)."], "quench_ps": 13.8, "partly_crystallised": false, "density_g_cm3": 3.336, "optical_permittivity_zz": 2.598, "gap_ev": {"r2scan": 4.186, "hse06": 5.226, "dielectric_dependent_pbe0": 7.248, "dielectric_dependent_pbe0_with_vibrations": 7.106}, "cations": {"Al": {"anions_around": 4.15, "median_bond_angstrom": 1.77}, "Ba": {"anions_around": 6.4, "median_bond_angstrom": 2.815}}, "largest_force_left_ev_angstrom": 0.056, "structure_from_learned_potential": {"lattice_angstrom": [[12.174, 0.0, 0.0], [0.0, 12.174, 0.0], [0.0, 0.0, 12.174]], "sites_fractional": [["O", 0.9783, 0.5055, 0.8646], ["O", 0.9318, 0.0249, 0.8876], ["O", 0.5832, 0.5859, 0.6697], ["O", 0.1876, 0.5825, 0.8028], ["O", 0.2447, 0.2348, 0.2754], ["O", 0.7352, 0.168, 0.9274], ["O", 0.9104, 0.1053, 0.3547], ["Al", 0.3308, 0.7788, 0.0017], ["Ba", 0.5809, 0.1914, 0.7501], ["Ba", 0.7932, 0.376, 0.9155], ["O", 0.9885, 0.1301, 0.5921], ["O", 0.9643, 0.7167, 0.6021], ["O", 0.8215, 0.5447, 0.6784], ["O", 0.4855, 0.1246, 0.059], ["Al", 0.1137, 0.4692, 0.5077], ["O", 0.2887, 0.9083, 0.4359], ["Al", 0.4698, 0.8918, 0.6676], ["Al", 0.2185, 0.6555, 0.5028], ["Ba", 0.6104, 0.7923, 0.961], ["Ba", 0.2347, 0.0192, 0.8759], ["O", 0.1828, 0.1653, 0.7252], ["Al", 0.6047, 0.8927, 0.2768], ["Al", 0.3044, 0.2413, 0.7449], ["Al", 0.1025, 0.566, 0.9152], ["Al", 0.7133, 0.5478, 0.1055], ["Ba", 0.1413, 0.3711, 0.1623], ["Al", 0.2489, 0.8939, 0.5723], ["O", 0.2391, 0.808, 0.8998], ["O", 0.7551, 0.9539, 0.7952], ["Al", 0.683, 0.907, 0.6748], ["Al", 0.8746, 0.0354, 0.6191], ["Al", 0.8958, 0.8839, 0.8178], ["O", 0.3529, 0.0174, 0.2251], ["O", 0.0431, 0.8384, 0.8038], ["Ba", 0.16, 0.8499, 0.2475], ["Ba", 0.6864, 0.1446, 0.134], ["Al", 0.3907, 0.2191, 0.0038], ["O", 0.2633, 0.1735, 0.0611], ["O", 0.3376, 0.9344, 0.6767], ["O", 0.3738, 0.1951, 0.8632], ["Al", 0.6143, 0.0546, 0.4899], ["O", 0.0309, 0.6845, 0.9681], ["Al", 0.2445, 0.1199, 0.1928], ["O", 0.3979, 0.6518, 0.9797], ["O", 0.2869, 0.3826, 0.7452], ["Al", 0.7103, 0.6625, 0.3542], ["O", 0.8709, 0.8461, 0.9728], ["O", 0.8471, 0.7351, 0.8056], ["O", 0.3534, 0.3018, 0.4549], ["Al", 0.6804, 0.4794, 0.6605], ["Al", 0.7157, 0.3028, 0.4808], ["O", 0.1866, 0.523, 0.0257], ["Al", 0.1316, 0.1038, 0.6076], ["Al", 0.4521, 0.9954, 0.1086], ["O", 0.5819, 0.9424, 0.1454], ["O", 0.1818, 0.7643, 0.5897], ["O", 0.583, 0.6676, 0.4394], ["O", 0.9704, 0.2621, 0.2375], ["Al", 0.9047, 0.2418, 0.6378], ["O", 0.4546, 0.0744, 0.4469], ["O", 0.081, 0.9108, 0.0272], ["Al", 0.9465, 0.4742, 0.7279], ["Al", 0.0515, 0.8322, 0.6553], ["O", 0.8333, 0.6594, 0.4271], ["O", 0.3689, 0.5055, 0.1772], ["O", 0.4038, 0.1966, 0.6512], ["O", 0.5679, 0.84, 0.7586], ["Al", 0.8359, 0.692, 0.6675], ["Al", 0.1031, 0.805, 0.9309], ["O", 0.8205, 0.1414, 0.7073], ["O", 0.72, 0.7698, 0.6168], ["O", 0.6461, 0.0039, 0.357], ["O", 0.3339, 0.6705, 0.4186], ["O", 0.7635, 0.4089, 0.1208], ["Al", 0.2216, 0.2629, 0.4111], ["O", 0.4076, 0.899, 0.0141], ["O", 0.0884, 0.597, 0.4447], ["Al", 0.6986, 0.4048, 0.2487], ["O", 0.1146, 0.3559, 0.426], ["Al", 0.3757, 0.1741, 0.5171], ["O", 0.8621, 0.2849, 0.5054], ["O", 0.6657, 0.4257, 0.5269], ["Al", 0.3035, 0.5925, 0.082], ["O", 0.7045, 0.5532, 0.258], ["O", 0.7553, 0.9898, 0.5545], ["O", 0.4397, 0.3525, 0.0191], ["Ba", 0.848, 0.9087, 0.3727], ["O", 0.5812, 0.5324, 0.0548], ["Al", 0.594, 0.6996, 0.5894], ["O", 0.0635, 0.4614, 0.6429], ["O", 0.7558, 0.3059, 0.3362], ["Al", 0.3905, 0.9759, 0.3637], ["O", 0.9013, 0.0407, 0.1316], ["Al", 0.9714, 0.6886, 0.4554], ["O", 0.6391, 0.1925, 0.521], ["O", 0.4748, 0.7836, 0.5685], ["O", 0.9048, 0.3395, 0.7347], ["O", 0.4755, 0.857, 0.3365], ["O", 0.116, 0.0615, 0.2172], ["O", 0.7879, 0.6296, 0.0174], ["O", 0.2233, 0.1447, 0.5001], ["Al", 0.8869, 0.7011, 0.9453], ["Al", 0.9836, 0.1143, 0.2269], ["Al", 0.8091, 0.0848, 0.8429], ["Al", 0.4876, 0.4405, 0.1218], ["O", 0.1257, 0.9592, 0.6117], ["Al", 0.9479, 0.9629, 0.021], ["O", 0.6958, 0.7844, 0.2794], ["O", 0.2428, 0.524, 0.5645], ["Ba", 0.4506, 0.4687, 0.4028], ["O", 0.5591, 0.3776, 0.2342], ["O", 0.0184, 0.8002, 0.3841], ["Ba", 0.4536, 0.4962, 0.8455], ["Al", 0.202, 0.4869, 0.7029], ["Al", 0.4516, 0.749, 0.4292], ["O", 0.6459, 0.3929, 0.7688], ["O", 0.5679, 0.9882, 0.6171], ["Al", 0.8938, 0.2479, 0.3618], ["O", 0.2644, 0.7269, 0.1211], ["O", 0.9222, 0.9126, 0.6688]]}, "structure_after_r2scan": {"lattice_angstrom": [[11.921, -0.014, 0.203], [-0.014, 12.545, -0.021], [0.203, -0.021, 11.895]], "sites_fractional": [["O", 0.9803, 0.4992, 0.8668], ["O", 0.928, 0.019, 0.8893], ["O", 0.5822, 0.5905, 0.6766], ["O", 0.1932, 0.5792, 0.8008], ["O", 0.2489, 0.2288, 0.2682], ["O", 0.7329, 0.1649, 0.9341], ["O", 0.9009, 0.1092, 0.3575], ["Al", 0.333, 0.7787, 0.9993], ["Ba", 0.5801, 0.1925, 0.7514], ["Ba", 0.7843, 0.3671, 0.9216], ["O", 0.9922, 0.1318, 0.5864], ["O", 0.9634, 0.7151, 0.6082], ["O", 0.8194, 0.5439, 0.6825], ["O", 0.4865, 0.1206, 0.0538], ["Al", 0.1187, 0.4768, 0.499], ["O", 0.2896, 0.9158, 0.4393], ["Al", 0.4684, 0.8933, 0.6668], ["Al", 0.2197, 0.6616, 0.5047], ["Ba", 0.616, 0.7951, 0.9565], ["Ba", 0.2295, 0.0167, 0.8756], ["O", 0.1807, 0.1639, 0.7269], ["Al", 0.6097, 0.8915, 0.2709], ["Al", 0.3021, 0.2417, 0.7425], ["Al", 0.1019, 0.5665, 0.9161], ["Al", 0.7052, 0.5475, 0.106], ["Ba", 0.1564, 0.3637, 0.147], ["Al", 0.2512, 0.8958, 0.5783], ["O", 0.241, 0.8031, 0.8957], ["O", 0.7463, 0.9524, 0.7984], ["Al", 0.6908, 0.9054, 0.666], ["Al", 0.88, 0.0363, 0.6128], ["Al", 0.8902, 0.8838, 0.8196], ["O", 0.3552, 0.0148, 0.2242], ["O", 0.0385, 0.8374, 0.8033], ["Ba", 0.1686, 0.85, 0.2575], ["Ba", 0.6824, 0.1422, 0.1502], ["Al", 0.3861, 0.2106, 0.005], ["O", 0.2566, 0.1554, 0.0563], ["O", 0.3365, 0.9405, 0.6851], ["O", 0.3738, 0.1984, 0.8605], ["Al", 0.6219, 0.0539, 0.487], ["O", 0.0259, 0.6837, 0.9658], ["Al", 0.2426, 0.1116, 0.1949], ["O", 0.4082, 0.6575, 0.9828], ["O", 0.2821, 0.3789, 0.7393], ["Al", 0.7084, 0.666, 0.3542], ["O", 0.8639, 0.8467, 0.9795], ["O", 0.8359, 0.7384, 0.8111], ["O", 0.3661, 0.303, 0.4434], ["Al", 0.6755, 0.4822, 0.6629], ["Al", 0.7138, 0.3034, 0.4835], ["O", 0.1899, 0.5313, 0.0276], ["Al", 0.1361, 0.1038, 0.6049], ["Al", 0.4544, 0.9935, 0.1018], ["O", 0.586, 0.9423, 0.1381], ["O", 0.1832, 0.7694, 0.5937], ["O", 0.5834, 0.6752, 0.4475], ["O", 0.9773, 0.2554, 0.2333], ["Al", 0.9053, 0.239, 0.6382], ["O", 0.4623, 0.0761, 0.4418], ["O", 0.0785, 0.9043, 0.0289], ["Al", 0.9443, 0.4698, 0.7288], ["Al", 0.0475, 0.8339, 0.6508], ["O", 0.8385, 0.6592, 0.4151], ["O", 0.3692, 0.5095, 0.1815], ["O", 0.4068, 0.2009, 0.6456], ["O", 0.5695, 0.8234, 0.7418], ["Al", 0.8316, 0.688, 0.6729], ["Al", 0.1018, 0.8015, 0.929], ["O", 0.8214, 0.1365, 0.7084], ["O", 0.7261, 0.7696, 0.6112], ["O", 0.653, 0.0012, 0.3497], ["O", 0.3336, 0.6781, 0.4117], ["O", 0.7756, 0.4232, 0.1266], ["Al", 0.2302, 0.2685, 0.4047], ["O", 0.4079, 0.8985, 0.0087], ["O", 0.091, 0.604, 0.4441], ["Al", 0.6981, 0.4089, 0.2521], ["O", 0.1296, 0.3685, 0.4134], ["Al", 0.3849, 0.1799, 0.5083], ["O", 0.8632, 0.2863, 0.5061], ["O", 0.6607, 0.4236, 0.529], ["Al", 0.3073, 0.5984, 0.0877], ["O", 0.6855, 0.5552, 0.2624], ["O", 0.7607, 0.9896, 0.5472], ["O", 0.4157, 0.3429, 0.0346], ["Ba", 0.8566, 0.909, 0.3545], ["O", 0.5807, 0.5062, 0.0461], ["Al", 0.586, 0.7122, 0.6105], ["O", 0.0639, 0.462, 0.6375], ["O", 0.7563, 0.3087, 0.335], ["Al", 0.3956, 0.9774, 0.3641], ["O", 0.8987, 0.0369, 0.1376], ["Al", 0.9715, 0.6921, 0.4582], ["O", 0.6436, 0.1888, 0.5204], ["O", 0.4603, 0.7858, 0.5709], ["O", 0.9015, 0.3382, 0.734], ["O", 0.4785, 0.8592, 0.3362], ["O", 0.1142, 0.0521, 0.228], ["O", 0.7736, 0.6408, 0.0238], ["O", 0.2285, 0.153, 0.4956], ["Al", 0.8799, 0.7062, 0.9512], ["Al", 0.9836, 0.1122, 0.2293], ["Al", 0.8046, 0.08, 0.8464], ["Al", 0.4813, 0.4293, 0.127], ["O", 0.1258, 0.9627, 0.614], ["Al", 0.945, 0.9589, 0.0246], ["O", 0.6982, 0.7834, 0.2744], ["O", 0.2481, 0.5305, 0.56], ["Ba", 0.4528, 0.4799, 0.4124], ["O", 0.5585, 0.3718, 0.2367], ["O", 0.0239, 0.8094, 0.4048], ["Ba", 0.4469, 0.4936, 0.8518], ["Al", 0.2025, 0.4848, 0.6992], ["Al", 0.4544, 0.7513, 0.4283], ["O", 0.6378, 0.3943, 0.7709], ["O", 0.5705, 0.9849, 0.6162], ["Al", 0.8932, 0.2484, 0.3595], ["O", 0.2642, 0.7286, 0.1232], ["O", 0.9181, 0.9144, 0.6674]]}, "run_times": ["r²SCAN and HSE06 on the channel's crystal in our DFT code (8 atoms): 8 s on 16 vCPUs (Intel Xeon).", "melt and quench of the insulator on the channel with PET-MAD, 10 runs (288 atoms): 716 to 3,386 s each on 16 vCPUs (AMD EPYC, Intel Xeon).", "r²SCAN relaxation of the stack in our DFT code, 10 runs (384 atoms): 146 to 328 s each on 16 vCPUs (AMD EPYC, Intel Xeon).", "melt, quench and vibrations of the glass with PET-MAD, on its energy's gradient, 6 runs (120 atoms): 2,429 to 3,862 s each on 4 vCPUs (AMD EPYC, Intel Xeon).", "r²SCAN relaxation of the glass in our DFT code, 6 runs (120 atoms): 106 to 213 s each on 16 vCPUs (AMD EPYC, Intel Xeon).", "levels of the glass in our DFT code, once with HSE06 and twice with dielectric-dependent PBE0, 6 runs (120 atoms): 212 to 446 s each on 16 vCPUs (AMD EPYC)."]}